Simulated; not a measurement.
{"formula": "C11H16BrN", "space_group": "P2_1", "property": "relaxed structure and formation energy", "method": {"name": "r²SCAN+rVV10", "program": "dft", "known_error": "On molecular and organic crystals with hydrogen in our tests, none with a Hubbard U, it put 14 formation energies 0.1 eV per atom below their measured enthalpies, and made volumes 5% too small, on average. Its competing phases and elements may have used any of our builds. Put on one zero, their energies agreed within 0.13 meV per atom in nine of ten, but about one magnetic run in fifty ended in another state."}, "notes": ["The hull is built from a list of measured and predicted phases of these elements, in the same method. Most of those were relaxed by a learned potential and then loosely by DFT, which in a few left the potential's cell as it was.", "The formation energy leaves out zero-point energy, which matters with so much hydrogen, and in our tests those of compounds rich in N–H bonds lay 0.06 to 0.19 eV per atom below their measured enthalpies.", "The cohesive energy is relative to free atoms, and not to free molecules.", "An organic compound can lie far above the hull and still keep, since its bonds change only over high barriers.", "The groups are judged by their atoms' distances, and leave out bonds to metals.", "A label such as C1 counts that element's sites, in the structure's order.", "The formation energy is relative to graphite, H₂ molecules, N₂ molecules and solid Br₂.", "Our list of phases has no other structure of this formula, so none was compared.", "In a crystal of molecules, the gap in r²SCAN+rVV10 was typically 35 to 45% narrower than by G₀W₀ in our tests."], "values": {"formation_energy_eV_per_atom": -0.109, "energy_above_hull_meV_per_atom": 148, "cohesive_energy_eV_per_atom": 4.54, "band_gap_eV": 4.14, "gap_is_direct": false, "least_direct_gap_eV": 4.16, "density_g_per_cm3": 1.49, "volume_Å3_per_atom": 9.33, "magnetic_order": "none", "covalent_groups_of_non_metals_per_formula_unit": {"C11H16N": 1}, "dimensions_of_bonding": 0, "is_polar": true, "nearest_neighbours_Å": {"H–N": 1.05, "C–H": 1.08, "C–C": 1.39, "H–Br": 2.2}, "neighbours": {"C1": "3 C (2 at 1.40 and 1 at 1.50 Å)", "C2": "2 H at 1.08 and 1.09 Å (110° apart) and 2 C at 1.53 and 1.54 Å (C–C–C 88°)", "C3 and C7": "2 H at 1.09 Å (109 to 112° apart), 1 N at 1.49 to 1.52 Å and 1 C at 1.50 to 1.53 Å (N–C–C 89 to 111°)", "C4, C6, C8, C9 and C10": "1 H at 1.08 to 1.09 Å and 2 C at 1.39 to 1.40 Å (C–C–C 120°)", "C5": "1 H at 1.09 Å, 2 C at 1.50 and 1.54 Å and 1 N at 1.53 Å", "C11": "3 H at 1.09 Å and 1 C at 1.50 Å", "H1, H2, H3, H4, H5, H6, H8, H9, H10, H11, H12, H13, H14, H15 and H16": "1 C at 1.08 to 1.09 Å", "H7": "1 N at 1.05 Å, facing 1 Br at 2.20 Å (N–H···Br 164°)", "N": "1 H at 1.05 Å and 3 C (1 at 1.49, 1 at 1.52 and 1 at 1.53 Å)", "Br": "1 H at 2.20 Å"}, "lowest_mixture_of_other_formulas": [{"formula": "CH4", "space_group": "I-43m", "share_of_atoms": 0.517, "formation_energy_eV_per_atom": -0.258, "structure_is_from": "the Materials Project"}, {"formula": "C", "share_of_atoms": 0.276}, {"formula": "NH4Br", "space_group": "P-43m", "share_of_atoms": 0.207, "formation_energy_eV_per_atom": -0.6, "structure_is_from": "the Materials Project"}], "energy_above_that_mixture_meV_per_atom": 148}, "structure": {"cell": {"a": 5.987, "b": 10.951, "c": 8.397, "beta": 100.79}, "sites": [["C", "2a", 0.0213, 0.0053, 0.2164], ["C", "2a", 0.017, 0.4489, 0.2686], ["C", "2a", 0.1001, 0.9108, 0.3437], ["C", "2a", 0.0973, 0.1794, 0.0578], ["C", "2a", 0.1503, 0.8732, 0.6537], ["C", "2a", 0.1304, 0.6828, 0.0172], ["C", "2a", 0.1127, 0.5, 0.4378], ["C", "2a", 0.1729, 0.0913, 0.1747], ["C", "2a", 0.2068, 0.5089, 0.8602], ["C", "2a", 0.2822, 0.5976, 0.9763], ["C", "2a", 0.3958, 0.8627, 0.7334], ["H", "2a", 0.0707, 0.0187, 0.8122], ["H", "2a", 0.0149, 0.3324, 0.6697], ["H", "2a", 0.0746, 0.7858, 0.6099], ["H", "2a", 0.1447, 0.5975, 0.4519], ["H", "2a", 0.1336, 0.3984, 0.2089], ["H", "2a", 0.1913, 0.75, 0.1098], ["H", "2a", 0.2175, 0.0341, 0.5325], ["H", "2a", 0.2162, 0.2445, 0.0231], ["H", "2a", 0.2728, 0.879, 0.3419], ["H", "2a", 0.2531, 0.4462, 0.504], ["H", "2a", 0.3501, 0.0892, 0.2345], ["H", "2a", 0.3234, 0.4408, 0.8288], ["H", "2a", 0.4062, 0.812, 0.8464], ["H", "2a", 0.4696, 0.9531, 0.7611], ["H", "2a", 0.4585, 0.6005, 0.0373], ["H", "2a", 0.4934, 0.8134, 0.6561], ["N", "2a", 0.1043, 0.9603, 0.5088], ["Br", "2a", 0.3887, 0.2052, 0.623]], "relaxed_in": "r²SCAN+rVV10", "before_relaxation": {"source": "a measured one from the Crystallography Open Database", "space_group": "P2_1", "cell": {"a": 6.147, "b": 10.741, "c": 9.057, "beta": 103.67}, "sites": [["C", "2a", 0.008, 0, 0.2197], ["C", "2a", 0.046, 0.4563, 0.306], ["C", "2a", 0.076, 0.9054, 0.3459], ["C", "2a", 0.095, 0.1723, 0.0728], ["C", "2a", 0.1135, 0.874, 0.6332], ["C", "2a", 0.119, 0.6738, 0.0109], ["C", "2a", 0.128, 0.5088, 0.464], ["C", "2a", 0.158, 0.085, 0.1881], ["C", "2a", 0.208, 0.5028, 0.8659], ["C", "2a", 0.269, 0.5907, 0.9803], ["C", "2a", 0.347, 0.8546, 0.7185], ["H", "2a", 0.027, 0.0153, 0.767], ["H", "2a", 0.03, 0.3394, 0.6716], ["H", "2a", 0.0448, 0.7961, 0.6019], ["H", "2a", 0.143, 0.5968, 0.468], ["H", "2a", 0.156, 0.4127, 0.269], ["H", "2a", 0.164, 0.7321, 0.0913], ["H", "2a", 0.1949, 0.0234, 0.5193], ["H", "2a", 0.201, 0.2304, 0.0528], ["H", "2a", 0.219, 0.8738, 0.3445], ["H", "2a", 0.261, 0.4714, 0.5211], ["H", "2a", 0.308, 0.083, 0.2468], ["H", "2a", 0.315, 0.4453, 0.8459], ["H", "2a", 0.349, 0.805, 0.8056], ["H", "2a", 0.413, 0.9332, 0.7493], ["H", "2a", 0.419, 0.5933, 0.0386], ["H", "2a", 0.429, 0.814, 0.6557], ["N", "2a", 0.0828, 0.9607, 0.4979], ["Br", "2a", 0.4089, 0.1982, 0.6103]]}}, "measured": ["Measured at 296 K: a = 6.147 Å, b = 10.741 Å, c = 9.057 Å and β = 103.67° (Kobayashi et al., Analytical Sciences: X-ray Structure Analysis Online, 2003; COD 1100676). The relaxed volume is 6.9% smaller. In the measured cell, the relaxed fractional coordinates put the farthest atom 0.56 Å from its measured place."], "notes_on_the_results": {"notes": ["DFT reaches this structure both by itself and after a learned potential has taken the relaxation's first steps. No distortion of lower symmetry was looked for, except any that an order of spins or orbitals brings, so the crystal may be unstable against one.", "Its volume ends 7% smaller and its cell's c ends 7% shorter than in the measured structure from which it began. The calculation leaves out thermal and zero-point expansion.", "The strongest bonds, judged by their lengths, form separate C₁₁H₁₆N groups and single Br atoms, and the shortest contact between those is H–Br at 2.20 Å. Between atoms other than H it is N–Br at 3.22 Å.", "No moments survive from a start with parallel spins.", "The band gap is indirect, from the zone-boundary point k = (0.5, 0, −0.5) to the zone-boundary point k = (0.5, 0, 0). The least direct gap lies at the zone-boundary point k = (0.5, 0, 0). Here k is in the reciprocal axes of the conventional cell."]}, "run_times": {"relaxation_and_ground_state": ["The learned potential PET-MAD, first guess at the structure, which DFT may not use (58 atoms): 53 s on 4 vCPUs (AMD EPYC).", "r²SCAN+rVV10 single point, 2 runs (58 atoms, 20 k-points, spin-polarised): 14 to 21 s each on 16 vCPUs (AMD EPYC).", "r²SCAN+rVV10 relaxation, 5 runs (58 atoms): from 10 s (20 k-points, 2 steps) to 43 s (20 k-points, 13 steps) on 16 vCPUs (AMD EPYC), summing to 2.0 min.", "r²SCAN+rVV10 single point with band energies, 3 runs (58 atoms, 20 k-points): from 15 s (bands at 22 k-points) to 30 s (bands at 60 k-points) on 16 vCPUs (AMD EPYC), summing to 63 s.", "Together these used 62 vCPU-minutes."]}}